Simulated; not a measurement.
{"formula": "NbP2", "space_group": "C2/m", "property": "orbital make-up of the electronic states", "method": {"name": "r²SCAN, with Löwdin's projections of the states", "program": "our DFT code", "known_error": "In our tests on 61 crystals, our DFT code and VASP agreed within 0.05 eV on a centre and 1 point on a share nine times in ten, but another choice of orbitals often changes a share by 10 to 60% of itself, and typically moves a centre by 0.1 eV, or by 0.3 for an early metal's d and 0.7 for a metal's p."}, "notes": ["Our DFT code projects the states on free atoms' orbitals, made orthogonal by Löwdin's method, and our own script averages over energy, so counts and shares are approximate.", "A shell's centre is the mean energy of the middle 80% of its filled states, over all its element's atoms, and its marks are the means around their 10% and 90% points. Its count includes its share of the bonds, so a formally empty shell has one too.", "Energies are from the Fermi level, and states are counted down to −17 eV. A shell may have gaps between its marks, so its centre is a mean and needn't be a level. Weight in a distant band can pull a mark far out, and the centre too.", "Densities of states are of both spins, and are converged to about 5%, except beside narrow peaks and in dips. Those at the Fermi level are averaged over about 0.1 eV, so beside a steep edge they take in its tail.", "The rest of the states lies in shells that aren't named, such as most elements' outer s, or in no orbital, as between the atoms. Most metals' empty p shells aren't projected on, so their neighbours' counts and shares take in part of that weight."], "structure": {"cell": {"a": 8.873, "b": 3.294, "c": 7.558, "beta": 119.05}, "sites": [["Nb", "4i", 0.1598, 0, 0.2007], ["P", "4i", 0.1333, 0, 0.5265], ["P", "4i", 0.4032, 0, 0.0988]], "relaxed_in": "r²SCAN", "starting_structure": "a calculated one from the Materials Project"}, "values": {"filled_shells": {"Nb 4d": {"electrons_per_atom": 4.3, "centre_eV": -2.96, "lower_mark_eV": -8.4, "upper_mark_eV": -0.9}, "P 3p": {"electrons_per_atom": 3.5, "centre_eV": -3.4, "lower_mark_eV": -7.3, "upper_mark_eV": -1.2}}, "states_at_the_fermi_level_per_eV_per_atom": 0.041, "mean_states_per_eV_per_atom_in_ranges_from_the_fermi_level": {"−1.5 to 0 eV": 0.47, "−0.3 to 0 eV": 0.11, "0 to 0.3 eV": 0.037, "0 to 1.5 eV": 0.3}, "shares_at_the_fermi_level_percent": {"Nb 4d": 56, "P 3p": 42, "the rest": 2}, "states_at_the_fermi_level_per_eV_per_atom_of_its_element": {"Nb 4d": 0.069, "P 3p": 0.025}}, "ground_state": {"method": "r²SCAN", "program": "our DFT code", "energy_above_hull_meV_per_atom": 0, "magnetic_order": "none"}, "notes_on_the_results": {"notes": ["Within 1.5 eV of the Fermi level the density of states, per eV and atom and averaged over about 0.1 eV, is highest (0.86) at the lower end of that range. Within 1.5 eV of the Fermi level it is lowest (0.027) at +0.10 eV."]}, "run_times": {"this_property": ["Our DFT code, r²SCAN single point with density of states (6 atoms, 12×12×12 k-mesh, 22×22×22 k-mesh for the density of states): 21 s on 16 vCPUs (AMD EPYC)."]}}